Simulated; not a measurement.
{"formula": "C2H10As2N2O4", "space_group": "C2/c", "property": "electronic permittivity and Born charges", "method": {"name": "HSE06 perturbation theory, with the ions held, on the structure from r²SCAN+rVV10", "program": "dft", "known_error": "In our tests of HSE06 on 19 crystals without moments, the electronic permittivity was typically 2% from the measured one, and at worst 35% too low, but no tested crystal was molecular or hydrogen-bonded."}, "notes": ["The indices and the reflectance, at normal incidence, hold well below the gap and above the vibrations, and the polarisability is by Clausius and Mossotti's relation. A single permittivity is a mean over directions, and the single index and the reflectance follow from the mean electronic permittivity. The principal indices are listed lowest first, and the birefringence is their spread.", "Tensors have x along a and y in the plane of a and b, and a Born tensor is that of the atom at its site's listed position, with a row for each direction of the field. An element's sites are numbered in the structure's order.", "The structure's stability wasn't tested in HSE06.", "The remaining notes are on the crystal's structure and ground state.", "The gap in r²SCAN+rVV10 is typically 20 to 30% too narrow, by our tests."], "caution": "Some of these results are doubtful; see the notes after them.", "values": {"electronic_permittivity": 2.78, "refractive_index": 1.67, "principal_refractive_indices": [1.619, 1.661, 1.717], "birefringence": 0.098, "reflectance_below_the_gap": 0.062, "electronic_polarisability_Å3_per_formula_unit": 17.1, "electronic_permittivity_tensor": [[2.63, 0, -0.03], [0, 2.95, 0], [-0.03, 0, 2.75]], "born_charges_e": [{"site": "C", "mean": 0.33, "tensor": [[0.17, 0.02, 0.2], [0.01, 0.19, -0.01], [0.18, 0, 0.62]]}, {"site": "H1", "mean": 0.03, "tensor": [[0.09, -0.02, 0.01], [-0.01, 0.01, 0.03], [0.01, 0.06, 0]]}, {"site": "H2", "mean": 0.03, "tensor": [[0.09, -0.04, 0.01], [-0.03, 0, 0.03], [0.02, 0.06, 0.01]]}, {"site": "H3", "mean": 0.67, "tensor": [[0.31, -0.32, -0.18], [-0.33, 1.15, 0.5], [-0.25, 0.76, 0.55]]}, {"site": "H4", "mean": 0.64, "tensor": [[0.31, -0.33, -0.18], [-0.3, 1.07, 0.47], [-0.25, 0.75, 0.55]]}, {"site": "H5", "mean": 0.52, "tensor": [[1.16, 0, 0.15], [-0.01, 0.24, -0.03], [0.02, 0, 0.17]]}, {"site": "As", "mean": 2.43, "tensor": [[1.65, -0.04, -0.2], [0.4, 3.05, 0.23], [-0.19, -0.46, 2.57]]}, {"site": "O1", "mean": -1.86, "tensor": [[-1.83, -0.03, 0.43], [0.14, -1.67, -0.1], [1.12, -0.07, -2.07]]}, {"site": "O2", "mean": -1.88, "tensor": [[-1.07, 0.14, -0.23], [1.02, -2.97, 1.16], [-0.74, 0.83, -1.61]]}, {"site": "N", "mean": -0.92, "tensor": [[-0.88, -0.02, -0.02], [0.03, -1.08, -0.01], [0.09, 0.01, -0.79]]}]}, "structure": {"cell": {"a": 17.807, "b": 4.656, "c": 12.819, "beta": 133.5}, "sites": [["C", "8f", 0.0412, 0.0017, 0.2473], ["H", "8f", 0.034, 0.1871, 0.6904], ["H", "8f", 0.0343, 0.193, 0.1918], ["H", "8f", 0.1514, 0.1834, 0.451], ["H", "8f", 0.1517, 0.1881, 0.9489], ["H", "8f", 0.2048, 0.0024, 0.401], ["As", "8f", 0.1661, 0.4746, 0.1547], ["O", "8f", 0.1612, 0.4979, 0.5163], ["O", "8f", 0.2008, 0.0973, 0.1981], ["N", "8f", 0.1438, -0.0003, 0.3956]], "relaxed_in": "r²SCAN+rVV10", "starting_structure": "a measured one from the Crystallography Open Database"}, "ground_state": {"method": "r²SCAN+rVV10", "program": "dft", "energy_above_hull_meV_per_atom": 93, "magnetic_order": "none"}, "notes_on_the_results": {"notes": ["Those differ slightly, which adds to the error of any difference between the runs, and can by itself fail a check.", "The field's k-mesh was a little too coarse. So HSE06's response is corrected by two thirds of the change that r²SCAN shows from that mesh to a converged one, since HSE06's electronic permittivity changed by about that share in our tests. Uncorrected, the mean electronic permittivity is 2.77."]}, "run_times": {"this_property": ["HSE06 single point (40 atoms, 10 k-points): 29 s on 16 vCPUs (Intel Xeon).", "HSE06 DFPT permittivity and Born charges with their ground state (40 atoms, 10 k-points): 16 min on 16 vCPUs (Intel Xeon).", "r²SCAN DFPT permittivity and Born charges with their ground state (40 atoms, 10 k-points): 57 s on 16 vCPUs (Intel Xeon).", "r²SCAN DFPT permittivity and Born charges with their ground state (40 atoms, 24 k-points, further k-points of its own for the field's response): 10 s on 16 vCPUs (AMD EPYC).", "Together these used 4.6 vCPU-hours."]}}